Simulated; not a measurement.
{"formula": "LiInTe2", "space_group": "I-42d", "property": "an insulator's gap by self-consistent GW, the same whatever the starting functional", "method": {"name": "QSGW, starting from the crystal as relaxed in r²SCAN+rVV10", "program": "VASP 6.6.1; our DFT code", "as_run": ["QSGW, by VASP on top of our DFT code's G₀W₀, on the structure that r²SCAN+rVV10 relaxed in our DFT code, without spin–orbit coupling or phonons. Starting from HSE06, the levels and orbitals are iterated in both G and the screening."], "by_quantity": ["band gap, least direct gap: QSGW"], "in_general": "Quasiparticle self-consistent GW iterates the levels and orbitals until they reproduce themselves, so it doesn't depend on the starting functional. Its screening lacks the attraction between electrons and holes and is too weak, so its gaps were 0.55 eV wider than measured ones on average over 154 crystals (Großmann and colleagues, 2025). Spin–orbit coupling and phonons, which both narrow gaps, are left out. Our DFT code calculates the first step and VASP the further cycles. Our own scripts extrapolate the first step in plane waves and k-points, add the cycles' change, corrected for their coarse mesh, and interpolate onto denser bands."}, "notes": ["QSGW, by VASP on top of our DFT code's G₀W₀, on the structure that r²SCAN+rVV10 relaxed in our DFT code, without spin–orbit coupling or phonons. Starting from HSE06, the levels and orbitals are iterated in both G and the screening."], "values": {"band_gap_by_QSGW_in_eV": 3.11, "least_direct_gap_by_QSGW_in_eV": 3.11}, "structure": {"cell": {"a": 6.441, "c": 12.598}, "sites": [["Li", "4a", 0, 0, 0], ["In", "4b", 0, 0, 0.5], ["Te", "8d", 0.2422, 0.25, 0.125]], "relaxed_in": "r²SCAN+rVV10", "starting_structure": "a calculated one from the Materials Project"}, "notes_on_the_results": {"notes": ["Band gap by QSGW: 3.11 eV, direct, at Γ.", "Between the two edge states HSE06 gives a gap of 2.32 eV, one step of GW from it gives 2.87 and QSGW gives 3.11.", "Spin–orbit coupling narrows r²SCAN's gap by 0.25 eV, which isn't included."], "on_the_method": {"caveats": ["The numerical error is about ±0.15 eV, its largest part from the cycles' basis."], "uncertainty_of_the_calculation": {"band gap": "0.15 eV"}}}, "run_times": {"this_calculation": ["Our DFT code, G₀W₀@HSE06 quasiparticle energies with their ground state (8 atoms, 16 k-points, 641 bands, 100 eV screening cutoff): 82 s on 4 vCPUs (AMD EPYC).", "Our DFT code, G₀W₀@HSE06 quasiparticle energies with their ground state (8 atoms, 32 k-points, 641 bands, 100 eV screening cutoff): 54 s on 16 vCPUs (AMD EPYC).", "Our DFT code, G₀W₀@r²SCAN quasiparticle energies with their ground state, 3 runs (8 atoms, 4 k-points): from 13 s (641 bands, 100 eV screening cutoff) to 40 s (1,314 bands, 165 eV screening cutoff) on 4 vCPUs (AMD EPYC), summing to 74 s.", "Our DFT code, G₀W₀@r²SCAN quasiparticle energies with their ground state (8 atoms, 4 k-points, 2,544 bands, 260 eV screening cutoff): 81 s on 16 vCPUs (Intel Xeon).", "Our DFT code, r²SCAN+rVV10 single point with band energies (8 atoms, 32 k-points, bands at 5 k-points): 14 s on 4 vCPUs (Intel Xeon Platinum 8259CL).", "Our DFT code, r²SCAN single point, 2 runs (8 atoms): 10 s (32 k-points) and 13 s (147 k-points) on 4 vCPUs (Intel Xeon).", "Our DFT code, r²SCAN single point with band energies, 2 runs (8 atoms, 32 k-points): 7 s (bands at 3 k-points) and 23 s (bands at 39 k-points) on 4 vCPUs (Intel Xeon).", "Our DFT code, r²SCAN+SOC single point with band energies (8 atoms, 32 k-points, with a search for the band edges over many further k-points): 27 s on 4 vCPUs (AMD EPYC 9R45)."]}}